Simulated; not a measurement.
{"formula": "Sr2ZrVO6", "space_group": "P-1", "property": "band gap", "method": {"name": "HSE06, without phonons or spin–orbit coupling", "program": "dft", "known_error": "In our tests on seven magnetic oxides of Ti or V, HSE06's gap was 0.9 to 2.2 eV wider than the measured one."}, "notes": ["Whether the gap is direct is judged in the zone of the magnetic cell, which is twice as large as the crystal's primitive cell and folds its bands.", "Excitations within a partly filled d shell can absorb light far below this gap.", "The remaining notes are on the crystal's structure and ground state.", "r²SCAN+U can choose the wrong magnetic order, or give one to a crystal that really has none.", "A U can give moments to a compound with one d electron that really has none, as it does the metal SrVO₃, and VO₂, whose ions really pair."], "values": {"band_gap_eV": 2.55, "gap_type": "direct", "least_direct_gap_eV": 2.55, "sizes_of_the_largest_moments_within_atomic_spheres_μB": {"V": 0.77}}, "structure": {"cell": {"a": 5.601, "b": 5.662, "c": 18.626, "alpha": 97.78, "beta": 89.97, "gamma": 119.53}, "sites": [["Sr", "2i", 0.0533, 0.1227, 0.1863], ["Sr", "2i", 0.1903, 0.3766, 0.5619], ["Sr", "2i", 0.3185, 0.6278, 0.9376], ["Sr", "2i", 0.4247, 0.8718, 0.3126], ["Zr", "1a", 0, 0, 0], ["Zr", "1f", 0.5, 0, 0.5], ["Zr", "2i", 0.2574, 0.5037, 0.7491], ["V", "2i", 0.1192, 0.2479, 0.3748], ["V", "2i", 0.3703, 0.7495, 0.1253], ["O", "2i", 0.081, 0.6034, 0.1941], ["O", "2i", 0.0715, 0.1231, 0.6837], ["O", "2i", 0.1271, 0.6598, 0.6765], ["O", "2i", 0.1415, 0.8829, 0.5554], ["O", "2i", 0.1406, 0.8329, 0.0723], ["O", "2i", 0.2033, 0.3804, 0.0656], ["O", "2i", 0.3042, 0.6187, 0.4344], ["O", "2i", 0.3476, 0.1023, 0.9436], ["O", "2i", 0.3554, 0.153, 0.4267], ["O", "2i", 0.3716, 0.3816, 0.3054], ["O", "2i", 0.4112, 0.3361, 0.8217], ["O", "2i", 0.4702, 0.8812, 0.8157]], "relaxed_in": "r²SCAN+U (U = 1 eV on V)", "starting_structure": "a calculated one from the Materials Project"}, "ground_state": {"method": "r²SCAN+U", "program": "dft", "energy_above_hull_meV_per_atom": 20, "band_gap_eV": 1.02, "magnetic_order": "antiferromagnetic"}, "run_times": {"this_property": ["HSE06 single point with band energies (80 atoms, 6 k-points, bands at 3 k-points, spin-polarised): 3.0 min on 32 vCPUs (Intel Xeon)."]}}